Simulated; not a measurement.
{"formula": "Cu3NiO6", "space_group": "Cmmm", "property": "orbital make-up of the electronic states", "method": {"name": "r²SCAN+U (U = 2.4 eV on Ni), with Löwdin's projections of the states", "program": "our DFT code", "known_error": "In our tests on eleven compounds of Cr to Ni, VASP's U, which acts on other orbitals than our DFT code's, gave the d states 1 to 9 points more of the valence edge, in one made the lowest empty state another band's, and moved the d states' centre up by up to 0.4 eV and the anion's p down by up to 0.6 in the five where those were compared, while another choice of orbitals often changes a share by 10 to 60% of itself."}, "notes": ["Our DFT code projects the states on free atoms' orbitals, made orthogonal by Löwdin's method, and our own script averages over energy, so counts and shares are approximate.", "A shell's centre is the mean energy of the middle 80% of its filled states, over all its element's atoms, and its marks are the means around their 10% and 90% points. Its count includes its share of the bonds, so a formally empty shell has one too.", "What a shell has below the lowest energy that is counted, as in the 2s bands of N, O and F, is left out, so its count can be short.", "Energies are from the Fermi level, and states are counted down to −12 eV. A shell may have gaps between its marks, so its centre is a mean and needn't be a level. Weight in a distant band can pull a mark far out, and the centre too.", "The U lowers the filled states of the shell that it acts on and raises the empty ones, so these figures depend on its size.", "Densities of states are of both spins, and are converged to about 5%, except beside narrow peaks and in dips. Those at the Fermi level are averaged over about 0.1 eV, so beside a steep edge they take in its tail.", "The rest of the states lies in shells that aren't named, such as most elements' outer s, or in no orbital, as between the atoms. Most metals' empty p shells aren't projected on, so their neighbours' counts and shares take in part of that weight.", "The remaining notes are on the crystal's structure and ground state.", "r²SCAN+U can choose the wrong magnetic order, or give one to a crystal that really has none."], "caution": "The crystal's structure or ground state is in some doubt; see the notes after the results.", "structure": {"cell": {"a": 7.055, "b": 9.473, "c": 2.922}, "sites": [["Cu", "2a", 0, 0, 0], ["Cu", "4f", 0.25, 0.25, 0.5], ["Ni", "2b", 0.5, 0, 0], ["O", "4j", 0, 0.3648, 0.5], ["O", "8p", 0.1876, 0.1286, 0]], "relaxed_in": "r²SCAN+U (U = 2.4 eV on Ni)", "starting_structure": "a calculated one from the Alexandria database"}, "values": {"filled_shells": {"Cu 3d": {"electrons_per_atom": 8.9, "centre_eV": -3.7, "lower_mark_eV": -6.1, "upper_mark_eV": -1.7}, "Ni 3d": {"electrons_per_atom": 8.1, "centre_eV": -3.7, "lower_mark_eV": -5.9, "upper_mark_eV": -1.8}, "O 2p": {"electrons_per_atom": 5.0, "centre_eV": -3.61, "lower_mark_eV": -6.5, "upper_mark_eV": -0.8}}, "states_at_the_fermi_level_per_eV_per_atom": 0.18, "mean_states_per_eV_per_atom_in_ranges_from_the_fermi_level": {"−1.5 to 0 eV": 0.59, "−0.3 to 0 eV": 0.3, "0 to 0.3 eV": 0.15, "0 to 1.5 eV": 0.35}, "shares_at_the_fermi_level_percent": {"O 2p": 61, "Cu 3d": 29, "Ni 3d": 7, "the rest": 4}, "states_at_the_fermi_level_per_eV_per_atom_of_its_element": {"Cu 3d": 0.18, "Ni 3d": 0.12, "O 2p": 0.19}}, "ground_state": {"method": "r²SCAN+U", "program": "our DFT code", "energy_above_hull_meV_per_atom": 88, "magnetic_order": "ferrimagnetic"}, "notes_on_the_results": {"notes": ["Within 1.5 eV of the Fermi level the density of states, per eV and atom and averaged over about 0.1 eV, is highest (0.77) at −1.05 eV. Within 1.5 eV of the Fermi level it is lowest (0.14) at +0.15 eV.", "The remaining notes are on the crystal's structure and ground state.", "The electrons with a U may settle in several states, and this is the lowest that a search found in this cell.", "The crystal comes out as a metal with its U, which suits insulators: a U favours moments, and an order of charges or orbitals that would open a gap can be missed."]}, "run_times": {"this_property": ["Our DFT code, r²SCAN+U single point with density of states (10 atoms, 588 k-points, 3,168-point k-mesh for the density of states, spin-polarised): 54 s on 16 vCPUs (AMD EPYC)."]}}